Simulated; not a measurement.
{"fragment": "HCN", "formula": "CHN", "covered_by": "N*, 16 in the cell, or 11.8 a nm²", "face": "Mo₃Si(110)", "about": "Part of a network of reactions for the thermal atomic layer deposition of Mo3Si on itself. The slab was cut from the crystal at rev-vdW-DF2's lattice (a = 4.891 Å), and is 6.7 Å thick, with its lowest 44% of atoms held and Si outermost. In rev-vdW-DF2 it had the lowest surface energy of 15 endings of 5 low-index faces that aren't polar, each in its smallest cell, at chemical potentials midway between those of the film's equilibria with its two neighbouring solids. In rev-vdW-DF2's tests of this slab with Cl, CO and an adatom, a finer k-mesh than the energies' moved an energy of adsorption by up to 0.008 eV (0.5%), a wider cell (where the site was the same) by 0.005 eV (0.3%), and more held layers by 0.05 eV (3.1%), where the percentages are of those energies' mean size.", "method": "Plane-wave PAW DFT in our DFT code. rev-vdW-DF2 made the structures and vibrations, from starts that learned potentials proposed, and r²SCAN+rVV10, optB88-vdW and RPBE are single points on those structures. optB88-vdW is close kin to rev-vdW-DF2, so their agreement shows little. RPBE has no dispersion, so it binds large fragments too weakly, to the slab and to each other. A star marks what is adsorbed. Energies are electronic, with no zero-point energy unless they say so. PET-MAD ran with D3 dispersion. The slab is Mo48Si24, with its lowest 32 atoms held, in a cell of 1.35 nm² by 22.5 Å, with a dipole correction. Its k-mesh is 2×2 shifted for structures and 3×3 shifted for energies, which are extrapolated from a Gaussian smearing of 0.2 eV. Each energy had a search for lower electronic states. rev-vdW-DF2's also tested for a magnet, and the other methods have spin only where it found one. In a bond or a structure the slab's atoms are marked (s) and the layer's (l), and z is from the slab's highest atom under the layer alone. Atoms count as bonded within 1.22 times the sum of their covalent radii plus 0.1 Å, and hollows of different stacking aren't told apart. Wavenumbers are with the slab held still, so by the reduced mass the stretch of a bond to one of its atoms is too low, by up to about half where that atom is much the lighter. The layer is held still too, so the stretch of a heavy atom's bond to one of its light atoms can be several times too low. The layer's copies are spectators, and whatever the equation names is added to them. Every structure has that same count, which stay whole on the slab but are arranged anew, and its energy is taken against the layer alone, as its own search arranged it, which needn't be the lowest way. What is added can squeeze the spectators into the rest of a small cell, which can cost more than on a wide face at this coverage. Only a metal atom that is added, bare or in a complex, may bond to spectators, and not if one of its ligands is their like. Any other bond to one counts as another species, and so as another step. Whether such a layer would form, or last at a process's temperature, isn't tested here.", "the_layer_alone_in_rev-vdW-DF2": {"copies_by_their_bonds": {"N to 2 Mo and 2 Si": 7, "N to 2 Mo and 1 Si": 3, "N to 4 Mo": 2, "N to 1 Mo and 1 Si": 2, "N to 3 Mo and 1 Si": 2}, "copies_under_a_slab_atom": 1, "it_rebuilds_the_face": "It moves atoms of the slab by up to about 1.5 Å."}, "known_errors": ["Against 9 binding energies of H, O and small molecules on Ru, Rh and Ir, derived from measurements, the mean absolute error was 0.33 eV (29% of the mean size) in rev-vdW-DF2, 0.49 (43%) in r²SCAN+rVV10, 0.33 (29%) in optB88-vdW and 0.29 (25%) in RPBE. In rev-vdW-DF2, all of them were too strong. RPBE's error is mostly that of NH₃ and two alkanes, which it binds too weakly or not at all. In rev-vdW-DF2, 7 differences between them of over 0.2 eV (0.61 on average) were 25% off, and 100% had the right sign. So rev-vdW-DF2 missed our pass mark (0.2 eV and 25%, with differences under 50% off and 85% right in sign). Trends between faces are barely tested. No measured case had a halogen, a precursor or a large ligand, or was on Mo or a compound.", "That check is of clean faces. Among spectators only two values were checked, water's binding among O on Ru and CO's barrier to burning among O on Rh (with 0.44 of a layer, against the measured 0.5), and the mean absolute error was 0.18 eV (20% of the mean size) in rev-vdW-DF2, 0.33 (37%) in r²SCAN+rVV10, 0.18 (21%) in optB88-vdW and 0.27 (30%) in RPBE. These are too few for a pass.", "A lower arrangement may exist. A fragment that is no step's reactant has seldom had such a start.", "Of 161 random states and tops on covered faces, a search twice as long from another seed found one lower by over 0.1 eV for 29 (18%), by 1.12 eV at most, and only a higher one for 25. It found one for 1 of the 2 that had none.", "In 14 random cases with no spin in the narrower cells, VASP's r²SCAN+rVV10 gave the saddles' heights over their two ends within 0.008 eV of this program's on average (1.0% of their mean size), and 0.04 eV at worst."], "search": "The learned potential PET-MAD relaxed 120 starts, and then 64 changes to the lowest. Some were set aside, as two spectators came within bonding distance (27 starts); it bonded to a spectator (13 starts); it broke up (1 start). Another learned potential relaxed the lowest again. DFT relaxed 3 of the proposed structures.", "reaction": "HCN(g) → HCN*", "its_energy_eV": {"covered": {"rev-vdW-DF2": -1.46, "r²SCAN+rVV10": -2.09, "optB88-vdW": -1.36, "RPBE": -0.61, "range": "1.48 eV, 107% of their mean size (0.73 eV without RPBE)", "signs": "agree"}, "clean": {"rev-vdW-DF2": -1.54, "r²SCAN+rVV10": -1.59, "optB88-vdW": -1.44, "RPBE": -0.67}}, "rise_from_the_clean_face_eV": {"rev-vdW-DF2": 0.09, "r²SCAN+rVV10": -0.5, "optB88-vdW": 0.08, "RPBE": 0.06, "range": "0.59 eV, 323% of their mean size (0.59 eV without RPBE)", "signs": "differ"}, "in_rev-vdW-DF2": {"bonded": "C to 1 Mo and 1 Si; N to 3 Mo", "bonded_on_the_clean_face": "C to 1 Mo and 1 Si; N to 2 Mo and 1 Si", "bonds_to_the_slab_Å": {"C1–Si(s)": [1.82], "C1–Mo(s)": [2.2], "N3–Mo(s)": [2.01, 2.06, 2.15]}, "own_bonds_Å": {"C1–H2": 1.1, "C1–N3": 1.41}, "bader_charge_e": -1.74, "bader_charges_e": {"C1": -0.58, "H2": 0.07, "N3": -1.24}, "work_function_eV": {"the_layer_alone": 5.0, "with_it": 4.91}, "wavenumbers_cm-1": "336 397 459 593 667 735 1097 1153 3028", "to_the_nearest_spectators_Å": ["N3–N(l) 2.68", "N3–N(l) 2.92", "C1–N(l) 3.00"], "structure_Å": "C1 0.00 0.00 0.20; H2 0.37 0.39 1.15; N3 0.03 0.85 -0.93; Mo(s) 1.34 -0.81 -1.34; Si(s) -1.42 -1.08 -0.19; Mo(s) -0.29 0.87 -2.96; Mo(s) 1.04 2.59 -0.95; N(l) 2.70 0.77 -0.81; N(l) 0.07 3.50 0.29; N(l) -2.95 -0.35 -0.24"}, "notes_on_the_results": {"doubts": ["HCN*, with the layer, moves an atom of the slab by about 1.6 Å, so it doesn't simply lie on the face as that was cut."]}, "run_times": ["a search for a fragment's layers with the learned potential PET-MAD (100 atoms): 3,204 s on 16 vCPUs (AMD EPYC).", "anneals by molecular dynamics, and relaxations with a learned potential, and not DFT (88 atoms): 120 s on one shared H100.", "relaxations with a learned potential, and not DFT, 2 runs (88 to 91 atoms): 1 to 2 s each on one shared H100.", "rev-vdW-DF2 relaxation of a slab in our DFT code, 8 runs (88 to 91 atoms): 119 to 847 s each on 16 vCPUs (AMD EPYC, Intel Xeon).", "rev-vdW-DF2 single point on a slab in our DFT code, with a search for lower electronic states, 3 runs (88 to 91 atoms): 44 to 471 s each on 16 vCPUs (AMD EPYC).", "a search for a fragment's poses with the learned potential PET-MAD (75 atoms): 128 s on 16 vCPUs (Intel Xeon).", "a search for a fragment's poses among spectators with the learned potential PET-MAD (91 atoms): 1,302 s on 16 vCPUs (Intel Xeon).", "r²SCAN+rVV10 single point on a slab in our DFT code, with a search for lower electronic states, 2 runs (88 to 91 atoms): 213 to 256 s each on 16 vCPUs (AMD EPYC).", "optB88-vdW single point on a slab in our DFT code, with a search for lower electronic states, 2 runs (88 to 91 atoms): 60 to 69 s each on 16 vCPUs (AMD EPYC).", "RPBE single point on a slab in our DFT code, with a search for lower electronic states, 2 runs (88 to 91 atoms): 51 to 63 s each on 16 vCPUs (AMD EPYC).", "rev-vdW-DF2 force constants of an adsorbate by finite differences in our DFT code (91 atoms): 267 s on 16 vCPUs (AMD EPYC)."]}